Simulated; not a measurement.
{"series": "Impurities in place of O at interface 1, in a stack of monoclinic HfO₂(010) between Mo(110) electrodes with 5.6 more O per nm², by the element", "what_changes": "the element", "about": "These values are gathered from the members' own records, and the series may have further members that aren't given here. A pair of members is compared in the methods that have both. The methods disagree on it if two put it in opposite orders, each by more than any stated margin, and it's otherwise too close to tell if one is within that margin. Signs are counted likewise. A percentage is null where the mean size is within the margin. Agreement between methods doesn't show that they're right.", "quantities": [{"quantity": "the formation energy at the electrode's Fermi level, with atoms from their elements, in eV", "methods_and_checks": ["Plane-wave PAW DFT, with waves that fade out about a cutoff of 510 eV and end at 561, a shifted 2×2×1 k-mesh and 0.2 eV of Gaussian smearing, extrapolated to none. The meta-GGA r²SCAN relaxed all the atoms, and so did the screened hybrid HSE06 for a defect that was put over 3.5 Å into the oxide. The other values, with the meta-GGA LAK's and the GGA PBEsol's, are single points on r²SCAN's structures. Each functional's last run had a search for lower electronic states, and a free spin unless a note says otherwise. A hybrid gives the oxide the widest gap of these, and is the least suited to the metal. Against 10 measured barriers for electrons, in stacks with stoichiometric interfaces, HSE06 was 1.34 eV off on average (42% of their size), mostly too low. That failed our check, as it did no better between like cases than predicting no change. Against 8 measured barriers for electrons, in stacks with oxidised interfaces, HSE06 was 0.80 eV off on average (25% of their size), mostly too low. That failed our check, as it did no better between like cases than predicting no change. A defect's shift of the barrier had the measured sign in 9 of 9 cases in HSE06, as a median over sites, though 7 of those medians were under 0.1 eV. No formation energy or size of a shift was checked. The cell is neutral, so any charge on the defect comes from the electrodes, whose Fermi level sets it. Every value is for this cell's 9.4 × 10¹³ defects per cm², with no correction to a lone defect. Inside the oxide that density favours smaller charges, lowers a positive defect's levels and raises a negative one's. No value has vibrations or temperature. The site lies 1.9 Å from the electrode's outer plane at interface 1, where O79 had two Hf and one Mo."], "members": [{"member": "H", "HSE06": 3.88, "LAK": 4.07, "r²SCAN": 4.18, "PBEsol": 4.0}, {"member": "N", "HSE06": 3.01, "LAK": 3.1, "r²SCAN": 3.06, "PBEsol": 2.88}], "agreement": {"margin": 0.05, "all methods": {"on_each_member's_sign": {"agree": 2, "disagree": 0}, "on_each_pair's_order": {"agree": 1, "disagree": 0}}, "LAK against HSE06": {"on_each_member's_sign": {"agree": 2, "disagree": 0}, "on_each_pair's_order": {"agree": 1, "disagree": 0}, "mean_difference": 0.14, "mean_absolute_difference_as_percent_of_the_mean_size": 4.1, "mean_absolute_difference_in_changes_between_members_as_percent_of_their_mean_size": 11.5}, "r²SCAN against HSE06": {"on_each_member's_sign": {"agree": 2, "disagree": 0}, "on_each_pair's_order": {"agree": 1, "disagree": 0}, "mean_difference": 0.175, "mean_absolute_difference_as_percent_of_the_mean_size": 5.1, "mean_absolute_difference_in_changes_between_members_as_percent_of_their_mean_size": 28.7}, "PBEsol against HSE06": {"on_each_member's_sign": {"agree": 2, "disagree": 0}, "on_each_pair's_order": {"agree": 1, "disagree": 0}, "mean_difference": -0.005, "mean_absolute_difference_as_percent_of_the_mean_size": 3.6, "mean_absolute_difference_in_changes_between_members_as_percent_of_their_mean_size": 28.7}}}, {"quantity": "the shift of the electron barrier at the nearer interface, in eV", "methods_and_checks": ["Plane-wave PAW DFT, with waves that fade out about a cutoff of 510 eV and end at 561, a shifted 2×2×1 k-mesh and 0.2 eV of Gaussian smearing, extrapolated to none. The meta-GGA r²SCAN relaxed all the atoms, and so did the screened hybrid HSE06 for a defect that was put over 3.5 Å into the oxide. The other values, with the meta-GGA LAK's and the GGA PBEsol's, are single points on r²SCAN's structures. Each functional's last run had a search for lower electronic states, and a free spin unless a note says otherwise. A hybrid gives the oxide the widest gap of these, and is the least suited to the metal. Against 10 measured barriers for electrons, in stacks with stoichiometric interfaces, HSE06 was 1.34 eV off on average (42% of their size), mostly too low. That failed our check, as it did no better between like cases than predicting no change. Against 8 measured barriers for electrons, in stacks with oxidised interfaces, HSE06 was 0.80 eV off on average (25% of their size), mostly too low. That failed our check, as it did no better between like cases than predicting no change. A defect's shift of the barrier had the measured sign in 9 of 9 cases in HSE06, as a median over sites, though 7 of those medians were under 0.1 eV. No formation energy or size of a shift was checked. The cell is neutral, so any charge on the defect comes from the electrodes, whose Fermi level sets it. Every value is for this cell's 9.4 × 10¹³ defects per cm², with no correction to a lone defect. Inside the oxide that density favours smaller charges, lowers a positive defect's levels and raises a negative one's. No value has vibrations or temperature. The site lies 1.9 Å from the electrode's outer plane at interface 1, where O79 had two Hf and one Mo."], "members": [{"member": "H", "HSE06": -0.1, "LAK": -0.09, "r²SCAN": -0.09, "PBEsol": -0.08}, {"member": "N", "HSE06": 0.05, "LAK": 0.04, "r²SCAN": 0.05, "PBEsol": 0.04}], "agreement": {"margin": 0.02, "all methods": {"on_each_member's_sign": {"agree": 2, "disagree": 0}, "on_each_pair's_order": {"agree": 1, "disagree": 0}}, "LAK against HSE06": {"on_each_member's_sign": {"agree": 2, "disagree": 0}, "on_each_pair's_order": {"agree": 1, "disagree": 0}, "mean_difference": 0.0, "mean_absolute_difference_as_percent_of_the_mean_size": 13.3, "mean_absolute_difference_in_changes_between_members_as_percent_of_their_mean_size": 13.3}, "r²SCAN against HSE06": {"on_each_member's_sign": {"agree": 2, "disagree": 0}, "on_each_pair's_order": {"agree": 1, "disagree": 0}, "mean_difference": 0.005, "mean_absolute_difference_as_percent_of_the_mean_size": 6.7, "mean_absolute_difference_in_changes_between_members_as_percent_of_their_mean_size": 6.7}, "PBEsol against HSE06": {"on_each_member's_sign": {"agree": 2, "disagree": 0}, "on_each_pair's_order": {"agree": 1, "disagree": 0}, "mean_difference": 0.005, "mean_absolute_difference_as_percent_of_the_mean_size": 20.0, "mean_absolute_difference_in_changes_between_members_as_percent_of_their_mean_size": 20.0}}}]}